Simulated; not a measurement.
{"formula": "Rb2Tl3AgBr6", "space_group": "C2/m", "property": "orbital make-up of the electronic states", "method": {"name": "r²SCAN+rVV10, with Löwdin's projections of the states", "program": "our DFT code", "known_error": "In our tests on 61 crystals, our DFT code and VASP agreed within 0.05 eV on a centre and 1 point on a share nine times in ten, but another choice of orbitals often changes a share by 10 to 60% of itself, and typically moves a centre by 0.1 eV, or by 0.3 for an early metal's d and 0.7 for a metal's p."}, "notes": ["Our DFT code projects the states on free atoms' orbitals, made orthogonal by Löwdin's method, and our own script averages over energy, so counts and shares are approximate.", "A shell's centre is the mean energy of the middle 80% of its filled states, over all its element's atoms, and its marks are the means around their 10% and 90% points. Its count includes its share of the bonds, so a formally empty shell has one too.", "Energies are from the valence-band top, and states are counted down to −12 eV, or −17 for Rb 4p, Tl 6s, Tl 6p and Br 4p. A shell may have gaps between its marks, so its centre is a mean and needn't be a level. Weight in a distant band can pull a mark far out, and the centre too.", "The shares of the highest filled and the lowest empty state are means over any states that are degenerate with them. Those within 0.3 eV can differ, since a flatter band nearby can outweigh that state.", "The rest of the states lies in shells that aren't named, such as most elements' outer s, or in no orbital, as between the atoms. At the lowest empty state it is so large that the named shells are a poor description. Most metals' empty p shells aren't projected on, so their neighbours' counts and shares take in part of that weight.", "These states are calculated without spin–orbit coupling, which would split Br 4p, Rb 4p and Tl 6p.", "The remaining notes are on the crystal's structure and ground state.", "r²SCAN+rVV10 puts Cu's and Ag's filled d levels too high, so such a compound's gap is typically 1 to 2 eV too narrow, and can close.", "With spin–orbit coupling a gap in r²SCAN+rVV10 is usually too narrow, so it needn't be nearer the real one than the gap without."], "values": {"filled_shells": {"Rb 4p": {"electrons_per_atom": 6.0, "centre_eV": -10.0, "lower_mark_eV": -10.1, "upper_mark_eV": -9.9}, "Tl 6s": {"electrons_per_atom": 1.9, "centre_eV": -3.94, "lower_mark_eV": -5.0, "upper_mark_eV": -0.7}, "Tl 6p": {"electrons_per_atom": 0.8, "centre_eV": null, "lower_mark_eV": null, "upper_mark_eV": -1.4}, "Ag 4d": {"electrons_per_atom": 9.9, "centre_eV": -2.04, "lower_mark_eV": -3.0, "upper_mark_eV": -0.6}, "Br 4p": {"electrons_per_atom": 5.5, "centre_eV": -1.95, "lower_mark_eV": -3.4, "upper_mark_eV": -0.8}}, "shares_within_0.3_eV_of_the_valence_band_top_percent": {"Br 4p": 57, "Ag 4d": 32, "Tl 6s": 8, "Tl 6p": 2, "the rest": 1}, "shares_within_0.3_eV_of_the_conduction_band_bottom_percent": {"Tl 6p": 58, "Br 4p": 4, "the rest": 37}, "shares_of_the_highest_filled_state_percent": {"Br 4p": 58, "Ag 4d": 25, "Tl 6s": 14, "Tl 6p": 1, "the rest": 1}, "shares_of_the_lowest_empty_state_percent": {"Tl 6p": 57, "Br 4p": 2, "the rest": 41}}, "structure": {"cell": {"a": 8.01, "b": 13.567, "c": 8.067, "beta": 109.02}, "sites": [["Rb", "4g", 0, 0.161, 0], ["Tl", "2c", 0, 0, 0.5], ["Tl", "4h", 0, 0.3226, 0.5], ["Ag", "2b", 0, 0.5, 0], ["Br", "4i", 0.2816, 0, 0.2648], ["Br", "8j", 0.2176, 0.3537, 0.2259]], "relaxed_in": "r²SCAN+rVV10", "starting_structure": "a calculated one from the Alexandria database"}, "ground_state": {"method": "r²SCAN+rVV10", "program": "our DFT code", "energy_above_hull_meV_per_atom": 48, "magnetic_order": "none"}, "notes_on_the_results": {"notes": ["Part of Tl 6p lies far down, among the s bands, which pull its lower mark down to −14.2 eV, and can pull its centre too, which comes out at −4.11 eV, so neither is given as a value.", "The highest energy at which Rb 4p holds most of the states is −9.91 eV, and the next band begins 4.80 eV above that."]}, "run_times": {"this_property": ["Our DFT code, r²SCAN+rVV10 single point with density of states (12 atoms, 4×4×4 k-mesh, 648-point k-mesh for the density of states): 2.7 min on 16 vCPUs (Intel Xeon)."]}}